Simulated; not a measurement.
{"material": "Pt₇Cu on AlP(001)", "family": "metallic compounds on III–V and II–VI semiconductors", "design": {"semiconductor": "AlP", "face": "(001)", "contact": "Pt7Cu"}, "name": "Pt₇Cu on AlP(001)", "semiconductor": "AlP", "semiconductor_face": "(001)", "contact": "Pt7Cu", "contact_structure": "relaxed from COD 9017665", "contact_space_group": "Fm-3m", "spin": "none, so any magnetic order is left out", "terminating_element": null, "segregated_element": null, "method": "Periodic cells of alternating semiconductor and contact, each with two interfaces and its own orientation of the contact, which takes the strain. The learned potential PET-MAD chose each cell's endings and arrangement. Our DFT code then relaxed all but the semiconductor's middle in r²SCAN (PAW, 480 eV). A barrier joins r²SCAN's Fermi level to the bulk's HSE06 band edges through the electrostatic potential in that middle, with spin–orbit coupling in the valence edge. It and the interface energy are means of the cell's two interfaces. The interface energy is against the bulk semiconductor and the strained contact, whose strain energy is the learned potential's, at the chemical potentials given, which are in the middle of any range that is left free, and against the pure element for any added atoms. That with no reservoir has each cell at the potentials that favour it least, of those that the two crystals allow. A relaxation has settled once its forces are under 0.12 eV/Å and the next step promises under 0.03 eV, or once they are under 0.35 eV/Å and two steps have gained under 0.03 eV.", "check_against_measurements": {"summary": "This method failed its comparison with measurements on such contacts. Against 47 published barriers of cleanly laid contacts on III–V crystals, nearly all pure metals and two on an antimony-covered face, it was 0.30 eV off (root mean square), and 0.19 eV too low on average. The difference between two contacts on one crystal was 0.22 eV off, which is worse than the 0.17 eV of predicting none, though the difference between two semiconductors under one metal did beat that. These compounds, the ordered alloys and interface energies are unchecked. So these values are this method's, and aren't known to be a real contact's.", "properties": {}}, "notes": ["every interface is clean and at 0 K; the search lets the outer 3 to 4 Å of each crystal mix, which for a reactive metal can take up most or all of the contact, as that may be only 11 Å thick", "the search is short and can miss the lowest arrangement, and the barriers have no image lowering or band bending", "the k-mesh is shifted to leave out the zone's centre, so states at a band's very edge aren't sampled; a negative barrier means that the Fermi level lies in the band, and its size is rough", "VASP supplied the band edges' small steps from the k-mesh to the true extrema, and the spin–orbit shift"], "caution": "Some of these results are doubtful; see the notes after them.", "electron_barrier_eV": 0.68, "hole_barrier_eV": 1.57, "hse06_band_gap_eV": 2.26, "interface_energy_J_per_m2": -0.82, "interface_energy_with_no_reservoir_J_per_m2": -0.33, "values_are": "means over the cells", "cells_without_a_result": 0, "barrier_standard_error_eV": 0.1, "barrier_standard_error_is": "from the 0.14 eV by which such a contact's cells usually scatter", "chemical_potentials_against_the_elements_eV": {"Al": -0.75, "P": -0.75, "Pt": -0.05, "Cu": -0.36}, "cells": [{"contact_face": "(111)", "contact_strains_percent": [-0.9, -4.6], "area_angstrom2": 74.9, "formula": "Al51Cu9P47Pt77", "electron_barrier_eV": 0.63, "hole_barrier_eV": 1.63, "interface_energy_J_per_m2": -0.97, "rough_electron_barriers_at_the_semiconductors_upper_and_lower_faces_from_the_field_in_its_middle_eV": [0.49, 0.77], "k_mesh": [6, 2, 1], "largest_force_eV_per_angstrom": 0.103, "relaxation_settled": true, "thickest_mixed_layer_angstrom": 3.9, "contact_atoms": 86, "contact_atoms_over_3.6_angstrom_from_the_semiconductors": 37, "structure_from_the_learned_potential": {"lattice_angstrom": [[3.869, 3.869, 0.0], [-11.608, 7.738, 0.0], [-2.454, 1.842, 43.041]], "species": ["Cu", "Pt", "Cu", "Pt", "Pt", "Cu", "Pt", "Pt", "Pt", "Pt", "Pt", "P", "Pt", "Pt", "Al", "Pt", "Al", "Pt", "Pt", "Pt", "Pt", "Al", "P", "Pt", "Al", "Al", "Pt", "Al", "Pt", "Pt", "Pt", "Pt", "P", "P", "P", "P", "P", "Al", "Al", "Al", "Al", "Al", "P", "P", "P", "P", "P", "Al", "Al", "Al", "Al", "Al", "P", "P", "P", "P", "P", "Al", "Al", "Al", "Al", "Al", "P", "P", "P", "P", "P", "Al", "Al", "Al", "Al", "Al", "P", "P", "P", "P", "P", "Al", "Al", "Al", "Al", "Al", "P", "P", "P", "P", "P", "Al", "Al", "Al", "Al", "Al", "P", "P", "P", "P", "P", "Al", "Al", "Al", "Al", "Al", "P", "P", "P", "P", "P", "Al", "Al", "Al", "Al", "Al", "P", "P", "P", "P", "P", "Pt", "Pt", "Pt", "Pt", "Pt", "Pt", "Pt", "Al", "Pt", "Pt", "Pt", "Pt", "Pt", "Al", "Al", "Al", "Pt", "Al", "Pt", "Pt", "Pt", "Pt", "Pt", "Pt", "Pt", "Pt", "Pt", "Cu", "Pt", "Cu", "Cu", "Pt", "Pt", "Pt", "Pt", "Pt", "Pt", "Pt", "Pt", "Pt", "Pt", "Pt", "Pt", "Cu", "Cu", "Cu", "Pt", "Pt", "Pt", "Pt", "Pt", "Pt", "Pt", "Pt", "Pt", "Pt", "Pt", "Pt", "Pt", "Pt", "Pt", "Pt", "Pt", "Pt", "Pt", "Pt", "Pt"], "cartesian_positions_angstrom": [[1.27, 5.019, -16.702], [-6.966, 9.812, -16.477], [-3.646, 6.493, -16.335], [-2.939, 3.855, -16.403], [-5.581, 4.645, -16.291], [-9.039, 7.748, -16.382], [-6.435, 7.174, -16.312], [2.028, 2.539, -16.315], [-4.438, 9.022, -16.272], [-0.095, 0.816, -16.223], [-1.08, 5.816, -16.167], [-1.34, 2.587, -15.406], [0.384, 3.83, -14.587], [-7.821, 8.627, -14.272], [-7.131, 5.65, -14.179], [-4.855, 6.644, -14.059], [1.274, 1.392, -14.098], [-2.055, 7.18, -14.022], [-9.507, 6.423, -13.842], [-3.094, 2.635, -13.892], [3.11, 3.579, -13.696], [-1.817, 4.771, -13.76], [-5.997, 8.193, -12.836], [-0.796, 2.328, -12.357], [-5.026, 4.828, -12.337], [1.17, 4.575, -12.247], [-3.705, 8.033, -11.895], [-10.719, 7.445, -11.83], [-8.059, 7.678, -11.705], [-0.959, 6.097, -11.716], [-2.852, 4.157, -11.499], [1.783, 2.13, -11.504], [-3.871, 6.042, -10.432], [-7.679, 9.579, -10.343], [-7.732, 5.847, -10.314], [-0.104, 2.787, -10.173], [0.059, 5.038, -9.95], [-2.023, 5.749, -8.97], [-5.789, 5.825, -8.981], [-9.61, 9.752, -8.907], [-5.74, 9.636, -8.904], [-1.894, 1.952, -8.776], [-5.794, 3.857, -7.616], [-9.689, 7.767, -7.604], [-2.02, 3.892, -7.462], [-5.797, 7.717, -7.53], [2.008, 3.867, -7.458], [-11.545, 7.737, -6.123], [-3.848, 7.735, -6.181], [-7.744, 7.74, -6.177], [-0.014, 3.878, -6.153], [-3.942, 3.865, -6.135], [0.0, 1.935, -4.788], [-7.738, 5.804, -4.788], [-7.738, 9.673, -4.788], [0.0, 5.804, -4.788], [-3.869, 5.804, -4.788], [-5.804, 9.673, -3.42], [-1.935, 5.804, -3.42], [-5.804, 5.804, -3.42], [-9.673, 9.673, -3.42], [-1.935, 1.935, -3.42], [-9.673, 7.738, -2.052], [-5.804, 3.869, -2.052], [-5.804, 7.738, -2.052], [1.935, 3.869, -2.052], [-1.935, 3.869, -2.052], [-3.869, 7.738, -0.684], [0.0, 3.869, -0.684], [-3.869, 3.869, -0.684], [-7.738, 7.738, -0.684], [0.0, 0.0, -0.684], [-7.738, 5.804, 0.684], [0.0, 5.804, 0.684], [-3.869, 5.804, 0.684], [-7.738, 9.673, 0.684], [0.0, 1.935, 0.684], [-1.935, 5.804, 2.052], [-9.673, 9.673, 2.052], [-1.935, 1.935, 2.052], [-5.804, 5.804, 2.052], [-5.804, 9.673, 2.052], [-5.804, 3.869, 3.42], [1.935, 3.869, 3.42], [-1.935, 3.869, 3.42], [-5.804, 7.738, 3.42], [-9.673, 7.738, 3.42], [0.0, 3.869, 4.788], [-7.738, 7.738, 4.788], [0.0, 0.0, 4.788], [-3.869, 3.869, 4.788], [-3.869, 7.738, 4.788], [-0.01, 5.809, 6.175], [-7.738, 9.675, 6.167], [-0.038, 1.937, 6.162], [-3.855, 5.794, 6.177], [-7.71, 5.802, 6.159], [1.905, 1.953, 7.488], [-5.776, 9.661, 7.498], [-5.785, 5.786, 7.538], [-1.961, 1.948, 7.549], [-1.929, 5.8, 7.555], [-9.677, 7.752, 8.827], [-5.72, 7.726, 8.892], [1.844, 3.87, 8.908], [-1.937, 7.724, 8.952], [-1.927, 3.877, 8.969], [-7.714, 7.801, 10.118], [3.841, 3.835, 10.134], [-3.876, 3.89, 10.303], [-3.843, 7.712, 10.348], [-0.023, 3.819, 10.367], [-7.676, 9.681, 11.519], [-7.679, 5.946, 11.538], [-0.074, 1.729, 11.702], [-3.863, 5.668, 11.932], [-0.062, 6.04, 11.985], [-9.65, 9.48, 12.79], [-5.75, 9.808, 12.885], [-0.009, 3.862, 12.851], [-3.874, 7.84, 12.916], [-5.886, 5.974, 13.081], [-1.938, 1.926, 13.163], [-1.948, 5.855, 13.35], [-7.794, 7.82, 13.374], [3.761, 3.742, 13.36], [-3.83, 3.908, 13.662], [0.271, 2.031, 14.988], [-7.834, 6.01, 15.11], [-6.073, 8.161, 15.126], [-5.932, 4.097, 15.093], [1.855, 4.058, 15.092], [-1.701, 3.737, 15.114], [-4.089, 6.229, 15.137], [-10.212, 7.101, 15.287], [-8.517, 9.458, 15.251], [-0.145, 5.753, 15.622], [-1.458, 1.723, 17.075], [-2.424, 6.626, 17.2], [-4.316, 4.544, 17.176], [0.624, 3.539, 17.249], [-10.297, 8.61, 17.28], [-5.705, 9.801, 17.388], [-7.667, 7.884, 17.395], [-6.951, 5.286, 17.45], [-5.075, 7.196, 17.476], [-8.367, 10.654, 17.47], [-1.803, 4.211, 17.485], [-2.334, 2.579, 19.57], [-8.779, 9.028, 19.673], [-3.597, 7.717, 19.721], [-0.36, 4.54, 19.637], [-6.84, 10.971, 19.667], [-5.534, 5.777, 19.747], [2.177, 3.902, 19.606], [-8.128, 6.446, 19.766], [-2.958, 5.15, 19.632], [0.236, 1.952, 19.617], [-6.194, 8.374, 19.785], [-1.01, 7.078, 19.492], [1.097, 4.944, 21.938], [-9.233, 7.523, 22.051], [-4.067, 6.227, 22.002], [-0.843, 2.997, 21.996], [-7.296, 9.459, 22.056], [-6.018, 4.292, 21.964], [1.734, 2.362, 21.962], [-4.722, 8.808, 22.095], [-3.424, 3.646, 21.928], [-0.194, 0.426, 21.96], [-6.659, 6.877, 22.106], [-1.492, 5.576, 21.933], [0.639, 3.425, 24.314], [-5.792, 9.874, 24.424], [-4.498, 4.709, 24.232], [-1.29, 1.504, 24.312], [-7.726, 7.943, 24.429], [-2.609, 6.622, 24.275], [-10.31, 8.582, 24.33], [-5.136, 7.288, 24.433], [-0.0, 5.991, 24.221], [-8.375, 10.519, 24.3], [-7.083, 5.344, 24.392], [-1.946, 4.07, 24.41]]}, "structure_relaxed_in_r2scan": {"lattice_angstrom": [[3.869, 3.869, 0.0], [-11.608, 7.738, 0.0], [-2.461, 1.847, 43.022]], "species": ["Cu", "Pt", "Cu", "Pt", "Pt", "Cu", "Pt", "Pt", "Pt", "Pt", "Pt", "P", "Pt", "Pt", "Al", "Pt", "Al", "Pt", "Pt", "Pt", "Pt", "Al", "P", "Pt", "Al", "Al", "Pt", "Al", "Pt", "Pt", "Pt", "Pt", "P", "P", "P", "P", "P", "Al", "Al", "Al", "Al", "Al", "P", "P", "P", "P", "P", "Al", "Al", "Al", "Al", "Al", "P", "P", "P", "P", "P", "Al", "Al", "Al", "Al", "Al", "P", "P", "P", "P", "P", "Al", "Al", "Al", "Al", "Al", "P", "P", "P", "P", "P", "Al", "Al", "Al", "Al", "Al", "P", "P", "P", "P", "P", "Al", "Al", "Al", "Al", "Al", "P", "P", "P", "P", "P", "Al", "Al", "Al", "Al", "Al", "P", "P", "P", "P", "P", "Al", "Al", "Al", "Al", "Al", "P", "P", "P", "P", "P", "Pt", "Pt", "Pt", "Pt", "Pt", "Pt", "Pt", "Al", "Pt", "Pt", "Pt", "Pt", "Pt", "Al", "Al", "Al", "Pt", "Al", "Pt", "Pt", "Pt", "Pt", "Pt", "Pt", "Pt", "Pt", "Pt", "Cu", "Pt", "Cu", "Cu", "Pt", "Pt", "Pt", "Pt", "Pt", "Pt", "Pt", "Pt", "Pt", "Pt", "Pt", "Pt", "Cu", "Cu", "Cu", "Pt", "Pt", "Pt", "Pt", "Pt", "Pt", "Pt", "Pt", "Pt", "Pt", "Pt", "Pt", "Pt", "Pt", "Pt", "Pt", "Pt", "Pt", "Pt", "Pt", "Pt"], "cartesian_positions_angstrom": [[1.266, 5.03, -16.696], [-6.969, 9.82, -16.477], [-3.643, 6.521, -16.319], [-2.921, 3.863, -16.365], [-5.576, 4.666, -16.26], [-9.018, 7.761, -16.447], [-6.402, 7.193, -16.304], [2.042, 2.532, -16.279], [-4.426, 9.061, -16.292], [-0.073, 0.82, -16.201], [-1.085, 5.822, -16.146], [-1.349, 2.54, -15.37], [0.354, 3.816, -14.598], [-7.836, 8.618, -14.288], [-7.158, 5.628, -14.183], [-4.879, 6.588, -14.015], [1.282, 1.399, -14.072], [-2.066, 7.185, -14.032], [-9.513, 6.429, -13.852], [-3.107, 2.611, -13.898], [3.076, 3.578, -13.695], [-1.848, 4.772, -13.788], [-5.995, 8.186, -12.852], [-0.806, 2.338, -12.356], [-5.113, 4.821, -12.272], [1.157, 4.562, -12.255], [-3.72, 7.969, -11.854], [-10.724, 7.468, -11.852], [-8.026, 7.714, -11.684], [-0.99, 6.091, -11.731], [-2.891, 4.153, -11.519], [1.786, 2.138, -11.5], [-3.853, 6.014, -10.39], [-7.668, 9.617, -10.336], [-7.709, 5.844, -10.327], [-0.123, 2.778, -10.161], [0.048, 5.025, -9.958], [-2.006, 5.756, -8.947], [-5.79, 5.823, -8.965], [-9.632, 9.748, -8.924], [-5.736, 9.636, -8.914], [-1.917, 1.956, -8.783], [-5.786, 3.86, -7.602], [-9.671, 7.762, -7.607], [-2.015, 3.892, -7.459], [-5.789, 7.722, -7.532], [2.007, 3.869, -7.464], [-11.542, 7.737, -6.142], [-3.844, 7.736, -6.186], [-7.74, 7.741, -6.188], [-0.006, 3.876, -6.164], [-3.933, 3.867, -6.136], [0.0, 1.935, -4.788], [-7.738, 5.804, -4.788], [-7.738, 9.673, -4.788], [0.0, 5.804, -4.788], [-3.869, 5.804, -4.788], [-5.804, 9.673, -3.42], [-1.935, 5.804, -3.42], [-5.804, 5.804, -3.42], [-9.673, 9.673, -3.42], [-1.935, 1.935, -3.42], [-9.673, 7.738, -2.052], [-5.804, 3.869, -2.052], [-5.804, 7.738, -2.052], [1.935, 3.869, -2.052], [-1.935, 3.869, -2.052], [-3.869, 7.738, -0.684], [0.0, 3.869, -0.684], [-3.869, 3.869, -0.684], [-7.738, 7.738, -0.684], [0.0, 0.0, -0.684], [-7.738, 5.804, 0.684], [0.0, 5.804, 0.684], [-3.869, 5.804, 0.684], [-7.738, 9.673, 0.684], [0.0, 1.935, 0.684], [-1.935, 5.804, 2.052], [-9.673, 9.673, 2.052], [-1.935, 1.935, 2.052], [-5.804, 5.804, 2.052], [-5.804, 9.673, 2.052], [-5.804, 3.869, 3.42], [1.935, 3.869, 3.42], [-1.935, 3.869, 3.42], [-5.804, 7.738, 3.42], [-9.673, 7.738, 3.42], [0.0, 3.869, 4.788], [-7.738, 7.738, 4.788], [0.0, 0.0, 4.788], [-3.869, 3.869, 4.788], [-3.869, 7.738, 4.788], [-0.009, 5.809, 6.173], [-7.739, 9.676, 6.162], [-0.035, 1.938, 6.159], [-3.856, 5.796, 6.171], [-7.712, 5.802, 6.156], [1.906, 1.955, 7.501], [-5.78, 9.659, 7.509], [-5.785, 5.785, 7.548], [-1.957, 1.956, 7.562], [-1.932, 5.8, 7.565], [-9.68, 7.749, 8.832], [-5.727, 7.728, 8.889], [1.848, 3.876, 8.906], [-1.929, 7.726, 8.953], [-1.93, 3.882, 8.979], [-7.717, 7.779, 10.129], [3.838, 3.822, 10.141], [-3.876, 3.874, 10.313], [-3.845, 7.718, 10.354], [-0.015, 3.806, 10.378], [-7.694, 9.678, 11.516], [-7.672, 5.918, 11.54], [-0.083, 1.743, 11.652], [-3.86, 5.702, 11.871], [-0.059, 6.031, 11.99], [-9.662, 9.498, 12.766], [-5.765, 9.754, 12.872], [-0.0, 3.872, 12.887], [-3.854, 7.826, 12.979], [-5.871, 5.97, 13.086], [-1.925, 1.938, 13.174], [-1.958, 5.866, 13.34], [-7.833, 7.798, 13.367], [3.774, 3.763, 13.35], [-3.834, 3.927, 13.661], [0.284, 2.041, 15.0], [-7.851, 5.95, 15.091], [-6.122, 8.146, 15.136], [-5.912, 4.091, 15.11], [1.877, 4.068, 15.086], [-1.71, 3.713, 15.093], [-4.082, 6.211, 15.162], [-10.232, 7.081, 15.261], [-8.538, 9.455, 15.239], [-0.147, 5.722, 15.574], [-1.468, 1.735, 17.064], [-2.422, 6.631, 17.211], [-4.319, 4.542, 17.196], [0.622, 3.539, 17.257], [-10.305, 8.598, 17.262], [-5.708, 9.809, 17.363], [-7.683, 7.901, 17.398], [-6.946, 5.298, 17.469], [-5.09, 7.208, 17.487], [-8.348, 10.66, 17.474], [-1.801, 4.224, 17.453], [-2.341, 2.568, 19.568], [-8.784, 9.018, 19.657], [-3.602, 7.709, 19.724], [-0.367, 4.532, 19.628], [-6.834, 10.96, 19.665], [-5.535, 5.774, 19.749], [2.17, 3.887, 19.608], [-8.125, 6.433, 19.768], [-2.962, 5.147, 19.628], [0.226, 1.934, 19.571], [-6.196, 8.368, 19.781], [-1.017, 7.075, 19.505], [1.102, 4.932, 21.95], [-9.221, 7.513, 22.045], [-4.074, 6.225, 21.998], [-0.836, 3.003, 21.97], [-7.29, 9.457, 22.043], [-6.004, 4.281, 21.965], [1.738, 2.343, 21.929], [-4.715, 8.801, 22.1], [-3.408, 3.64, 21.939], [-0.197, 0.421, 21.944], [-6.655, 6.871, 22.116], [-1.486, 5.57, 21.94], [0.644, 3.435, 24.279], [-5.787, 9.886, 24.416], [-4.498, 4.714, 24.236], [-1.291, 1.522, 24.279], [-7.722, 7.954, 24.422], [-2.612, 6.632, 24.259], [-10.308, 8.597, 24.296], [-5.135, 7.291, 24.435], [0.003, 5.997, 24.234], [-8.371, 10.534, 24.292], [-7.081, 5.349, 24.436], [-1.943, 4.084, 24.419]]}}, {"contact_face": "(100)", "contact_strains_percent": [-0.9, -0.9], "area_angstrom2": 59.9, "formula": "Al40Cu6P35Pt52", "electron_barrier_eV": 0.73, "hole_barrier_eV": 1.52, "interface_energy_J_per_m2": -0.66, "rough_electron_barriers_at_the_semiconductors_upper_and_lower_faces_from_the_field_in_its_middle_eV": [0.85, 0.62], "k_mesh": [4, 4, 1], "largest_force_eV_per_angstrom": 0.058, "relaxation_settled": true, "thickest_mixed_layer_angstrom": 2.7, "contact_atoms": 58, "contact_atoms_over_3.6_angstrom_from_the_semiconductors": 31, "structure_from_the_learned_potential": {"lattice_angstrom": [[7.738, 0.0, 0.0], [0.0, 7.738, 0.0], [-1.881, -1.173, 39.739]], "species": ["Cu", "Pt", "Pt", "Cu", "Pt", "Pt", "Pt", "Pt", "Al", "Al", "Al", "Pt", "Pt", "Pt", "Pt", "Al", "Pt", "Pt", "Pt", "Pt", "P", "P", "P", "Al", "Al", "Al", "Al", "P", "P", "P", "P", "Al", "Al", "Al", "Al", "P", "P", "P", "P", "Al", "Al", "Al", "Al", "P", "P", "P", "P", "Al", "Al", "Al", "Al", "P", "P", "P", "P", "Al", "Al", "Al", "Al", "P", "P", "P", "P", "Al", "Al", "Al", "Al", "P", "P", "P", "P", "Al", "Al", "Al", "Al", "P", "P", "P", "P", "Al", "Al", "Al", "Al", "P", "P", "P", "P", "Pt", "Pt", "Al", "Al", "Al", "Al", "Pt", "Pt", "Pt", "Pt", "Pt", "Pt", "Pt", "Pt", "Cu", "Cu", "Pt", "Pt", "Pt", "Pt", "Pt", "Pt", "Pt", "Pt", "Pt", "Pt", "Pt", "Pt", "Pt", "Pt", "Cu", "Cu", "Pt", "Pt", "Pt", "Pt", "Pt", "Pt", "Pt", "Pt", "Pt", "Pt", "Pt", "Pt", "Pt", "Pt"], "cartesian_positions_angstrom": [[7.693, 6.827, -14.986], [3.838, 6.984, -14.92], [1.89, 5.016, -14.861], [3.827, 3.231, -14.915], [5.751, 5.012, -14.845], [7.693, 3.072, -14.73], [5.582, 1.358, -14.721], [2.084, 1.347, -14.688], [7.719, 0.917, -13.348], [1.864, 3.264, -12.977], [5.788, 3.288, -12.982], [1.888, 7.008, -12.974], [5.834, 7.066, -12.995], [3.728, 4.884, -12.808], [0.052, 5.018, -12.744], [3.861, 0.797, -12.654], [1.48, 1.401, -11.381], [6.294, 1.434, -11.35], [5.701, 5.256, -11.024], [3.893, 2.624, -10.726], [3.526, 4.906, -10.473], [0.145, 4.847, -10.444], [0.057, 2.634, -10.007], [5.561, 2.077, -8.982], [2.23, 2.024, -8.984], [1.875, 5.676, -8.955], [5.761, 5.765, -8.74], [1.952, 7.725, -7.696], [5.79, 0.076, -7.613], [1.956, 3.85, -7.454], [5.789, 3.863, -7.409], [3.858, 3.879, -6.092], [3.853, -0.012, -6.193], [0.019, 3.858, -6.117], [0.021, 0.016, -6.215], [3.869, 5.804, -4.788], [3.869, 1.935, -4.788], [0.0, 5.804, -4.788], [0.0, 1.935, -4.788], [5.804, 1.935, -3.42], [5.804, 5.804, -3.42], [1.935, 1.935, -3.42], [1.935, 5.804, -3.42], [5.804, 3.869, -2.052], [5.804, 0.0, -2.052], [1.935, 3.869, -2.052], [1.935, 0.0, -2.052], [0.0, 0.0, -0.684], [0.0, 3.869, -0.684], [3.869, 0.0, -0.684], [3.869, 3.869, -0.684], [0.0, 1.935, 0.684], [0.0, 5.804, 0.684], [3.869, 1.935, 0.684], [3.869, 5.804, 0.684], [1.935, 5.804, 2.052], [1.935, 1.935, 2.052], [5.804, 5.804, 2.052], [5.804, 1.935, 2.052], [1.935, 0.0, 3.42], [1.935, 3.869, 3.42], [5.804, 0.0, 3.42], [5.804, 3.869, 3.42], [3.869, 3.869, 4.788], [3.869, 0.0, 4.788], [7.738, 3.869, 4.788], [7.738, 0.0, 4.788], [3.858, 5.803, 6.16], [3.858, 1.934, 6.16], [7.748, 5.804, 6.162], [7.747, 1.934, 6.162], [5.802, 5.803, 7.503], [5.802, 1.934, 7.505], [1.936, 1.934, 7.55], [1.935, 5.803, 7.551], [5.838, 7.737, 8.871], [5.837, 3.869, 8.872], [1.931, -0.001, 8.933], [1.932, 3.867, 8.933], [3.931, -0.0, 10.209], [3.931, 3.875, 10.21], [7.724, 3.864, 10.312], [7.724, 7.737, 10.312], [3.55, 1.935, 11.581], [3.541, 5.806, 11.589], [7.622, 5.8, 11.633], [7.618, 1.931, 11.639], [4.075, 0.001, 12.87], [4.07, 3.868, 12.867], [1.726, 1.935, 13.178], [1.71, 5.804, 13.199], [5.864, 5.805, 13.233], [5.876, 1.934, 13.267], [1.883, 0.002, 14.8], [1.883, 3.87, 14.8], [3.851, 1.935, 14.878], [3.858, 5.805, 14.881], [5.872, 3.874, 14.952], [5.87, 7.733, 14.961], [7.719, 5.806, 15.018], [0.019, 1.935, 15.023], [1.975, 1.938, 16.884], [5.755, 5.808, 16.923], [3.841, 0.012, 16.909], [3.845, 3.862, 16.902], [0.016, 3.872, 16.952], [0.02, 0.004, 16.959], [1.96, 5.806, 16.962], [5.776, 1.935, 16.999], [1.943, 0.005, 18.931], [5.804, 3.881, 18.925], [0.007, 5.806, 18.918], [3.871, 1.938, 18.93], [0.0, 1.936, 18.927], [3.873, 5.807, 18.915], [5.804, -0.008, 18.937], [1.941, 3.866, 18.927], [1.944, 5.804, 20.91], [5.814, 1.917, 20.955], [-0.01, 0.005, 20.905], [3.896, 3.867, 20.894], [3.9, 0.012, 20.908], [-0.01, 3.862, 20.892], [1.942, 1.936, 20.885], [5.81, 5.818, 20.919], [5.816, -0.008, 22.99], [1.94, 3.878, 22.833], [3.874, 5.827, 22.877], [0.004, 1.914, 22.893], [3.885, 1.926, 22.884], [0.015, 5.827, 22.882], [1.943, 0.015, 22.84], [5.815, 3.843, 22.869]]}, "structure_relaxed_in_r2scan": {"lattice_angstrom": [[7.738, 0.0, 0.0], [0.0, 7.738, 0.0], [-1.89, -1.164, 39.679]], "species": ["Cu", "Pt", "Pt", "Cu", "Pt", "Pt", "Pt", "Pt", "Al", "Al", "Al", "Pt", "Pt", "Pt", "Pt", "Al", "Pt", "Pt", "Pt", "Pt", "P", "P", "P", "Al", "Al", "Al", "Al", "P", "P", "P", "P", "Al", "Al", "Al", "Al", "P", "P", "P", "P", "Al", "Al", "Al", "Al", "P", "P", "P", "P", "Al", "Al", "Al", "Al", "P", "P", "P", "P", "Al", "Al", "Al", "Al", "P", "P", "P", "P", "Al", "Al", "Al", "Al", "P", "P", "P", "P", "Al", "Al", "Al", "Al", "P", "P", "P", "P", "Al", "Al", "Al", "Al", "P", "P", "P", "P", "Pt", "Pt", "Al", "Al", "Al", "Al", "Pt", "Pt", "Pt", "Pt", "Pt", "Pt", "Pt", "Pt", "Cu", "Cu", "Pt", "Pt", "Pt", "Pt", "Pt", "Pt", "Pt", "Pt", "Pt", "Pt", "Pt", "Pt", "Pt", "Pt", "Cu", "Cu", "Pt", "Pt", "Pt", "Pt", "Pt", "Pt", "Pt", "Pt", "Pt", "Pt", "Pt", "Pt", "Pt", "Pt"], "cartesian_positions_angstrom": [[7.704, 6.839, -15.004], [3.834, 6.972, -14.898], [1.893, 5.007, -14.855], [3.821, 3.218, -14.905], [5.757, 5.013, -14.867], [7.693, 3.074, -14.728], [5.586, 1.347, -14.726], [2.066, 1.317, -14.68], [7.706, 0.888, -13.375], [1.852, 3.241, -12.996], [5.781, 3.28, -13.003], [1.923, 6.978, -12.96], [5.807, 7.052, -13.011], [3.742, 4.854, -12.799], [0.038, 5.044, -12.768], [3.857, 0.842, -12.658], [1.442, 1.368, -11.411], [6.297, 1.41, -11.372], [5.735, 5.314, -11.015], [3.874, 2.613, -10.718], [3.574, 4.889, -10.468], [0.17, 4.826, -10.478], [0.051, 2.642, -10.053], [5.549, 2.089, -9.009], [2.214, 2.024, -9.001], [1.889, 5.656, -8.961], [5.766, 5.79, -8.72], [1.939, 7.718, -7.707], [5.791, 0.104, -7.601], [1.957, 3.837, -7.456], [5.79, 3.861, -7.414], [3.858, 3.879, -6.099], [3.843, -0.01, -6.204], [0.019, 3.858, -6.123], [0.021, 0.015, -6.218], [3.869, 5.804, -4.788], [3.869, 1.935, -4.788], [0.0, 5.804, -4.788], [0.0, 1.935, -4.788], [5.804, 1.935, -3.42], [5.804, 5.804, -3.42], [1.935, 1.935, -3.42], [1.935, 5.804, -3.42], [5.804, 3.869, -2.052], [5.804, 0.0, -2.052], [1.935, 3.869, -2.052], [1.935, 0.0, -2.052], [0.0, 0.0, -0.684], [0.0, 3.869, -0.684], [3.869, 0.0, -0.684], [3.869, 3.869, -0.684], [0.0, 1.935, 0.684], [0.0, 5.804, 0.684], [3.869, 1.935, 0.684], [3.869, 5.804, 0.684], [1.935, 5.804, 2.052], [1.935, 1.935, 2.052], [5.804, 5.804, 2.052], [5.804, 1.935, 2.052], [1.935, 0.0, 3.42], [1.935, 3.869, 3.42], [5.804, 0.0, 3.42], [5.804, 3.869, 3.42], [3.869, 3.869, 4.788], [3.869, 0.0, 4.788], [7.738, 3.869, 4.788], [7.738, 0.0, 4.788], [3.856, 5.804, 6.157], [3.857, 1.935, 6.156], [7.749, 5.804, 6.163], [7.748, 1.935, 6.164], [5.798, 5.804, 7.509], [5.797, 1.934, 7.511], [1.938, 1.934, 7.561], [1.937, 5.803, 7.564], [5.83, 7.737, 8.872], [5.832, 3.87, 8.871], [1.938, 0.002, 8.938], [1.94, 3.867, 8.939], [3.934, 0.001, 10.234], [3.937, 3.871, 10.234], [7.722, 3.867, 10.308], [7.72, 7.739, 10.307], [3.518, 1.937, 11.62], [3.499, 5.804, 11.621], [7.618, 5.804, 11.623], [7.623, 1.933, 11.632], [4.106, 0.0, 12.848], [4.111, 3.873, 12.849], [1.688, 1.939, 13.224], [1.671, 5.803, 13.232], [5.927, 5.805, 13.288], [5.937, 1.937, 13.307], [1.888, 0.008, 14.843], [1.891, 3.865, 14.85], [3.859, 1.933, 14.882], [3.86, 5.808, 14.869], [5.879, 3.874, 14.981], [5.881, 7.734, 14.979], [7.727, 5.801, 15.082], [0.036, 1.936, 15.115], [1.97, 1.938, 16.962], [5.764, 5.808, 16.976], [3.856, 0.007, 16.915], [3.86, 3.872, 16.914], [-0.003, 3.887, 16.995], [0.008, -0.014, 16.995], [1.972, 5.81, 16.942], [5.769, 1.932, 16.992], [1.943, -0.002, 18.925], [5.798, 3.884, 18.938], [0.01, 5.801, 18.933], [3.863, 1.942, 18.912], [-0.004, 1.939, 18.922], [3.875, 5.805, 18.91], [5.803, -0.012, 18.937], [1.941, 3.874, 18.921], [1.945, 5.804, 20.868], [5.803, 1.911, 20.888], [-0.003, 0.002, 20.879], [3.886, 3.862, 20.873], [3.887, 0.012, 20.873], [-0.01, 3.86, 20.876], [1.938, 1.938, 20.873], [5.793, 5.82, 20.918], [5.808, -0.012, 22.932], [1.931, 3.874, 22.803], [3.858, 5.829, 22.827], [-0.0, 1.912, 22.846], [3.866, 1.926, 22.836], [0.012, 5.821, 22.829], [1.933, 0.011, 22.81], [5.812, 3.833, 22.825]]}}], "notes_on_the_results": {"notes": ["in all of its cells the two crystals have mixed, so the interface isn't abrupt: the barrier there is that of the mixed layer found, and not of the contact's own crystal and face, and the interface energy includes the heat of that reaction, as far as this thin cell and short search let it go", "the search could add or remove atoms at the chemical potentials given, as if from a reservoir, and the interface energy includes what that gained; had the two crystals been their only source, with pure elements left over, the same cells would give −0.33 J/m², or less if those elements reacted in turn"]}, "run_times": ["structure search with the learned potential PET-MAD, 2 runs (133 to 184 atoms): 856 to 1,086 s each on 16 vCPUs (AMD EPYC).", "r²SCAN relaxation in our DFT code, 2 runs (133 to 184 atoms): 92 to 351 s each on 16 vCPUs (AMD EPYC).", "r²SCAN single point in our DFT code (184 atoms): 1,109 s on 16 vCPUs (AMD EPYC).", "r²SCAN single point in our DFT code (133 atoms): 150 s on 16 vCPUs (AMD EPYC)."]}